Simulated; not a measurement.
{"formula": "RbDyCdBr6", "space_group": "P-31c", "property": "refractive index and optical absorption", "method": {"name": "r²SCAN+rVV10 by independent particles, moved to HSE06's gap, without excitons, local fields, phonons or spin–orbit coupling", "program": "our DFT code", "known_error": "We have no test with 4f electrons held in the core, and in our tests on 54 other crystals with direct gaps over 1.2 eV, it missed the refractive index measured below the gap by 3% on average."}, "notes": ["The 4f electrons of Dy are held in the core, so every transition from or to them is missing, and the real crystal can absorb light below these onsets.", "The onsets rest on HSE06's gap, which is too narrow in such halides, and leave out excitons, which lower a real edge and so take back part of that error. In our tests on five, that gap lay from 1.5 eV under the measured edge of absorption to 0.3 above it.", "The remaining notes are on the crystal's structure and ground state.", "Dy is calculated as trivalent, with its 4f electrons held in the core, so their moment and levels are left out. Its PAW file is pslibrary's, regenerated with an added f projector that was set by agreement with VASP.", "The gap in r²SCAN+rVV10 is usually too narrow, but the 4f levels that are left out, above all Pr's and Tb's, can really lie inside a wide gap, and make the real one narrower still."], "values": {"refractive_index_at_long_wavelengths": 1.79, "electronic_permittivity": 3.19, "refractive_index_at_589_nm": 1.83, "refractive_index_at_589_nm_by_polarisation": {"across c": 1.83, "along c": 1.81}, "birefringence_at_long_wavelengths": 0.018, "birefringence_at_589_nm": 0.023, "abbe_number": 28, "onset_of_direct_absorption_at_1_per_μm_eV": 4.72, "onset_above_band_gap_eV": 0.05, "onset_of_direct_absorption_at_10_per_μm_eV": 5.07, "direct_absorption_at_589_nm_per_μm": 0, "efficiency_of_an_ideal_solar_cell_0.5_μm_thick_by_direct_absorption_percent": 0.0}, "structure": {"cell": {"a": 7.207, "c": 14.478}, "sites": [["Rb", "2b", 0, 0, 0], ["Dy", "2c", "1/3", "2/3", 0.25], ["Cd", "2d", "2/3", "1/3", 0.25], ["Br", "12i", -0.0015, 0.3751, 0.1379]], "relaxed_in": "r²SCAN+rVV10", "starting_structure": "a calculated one from the Alexandria database"}, "ground_state": {"method": "r²SCAN+rVV10", "program": "our DFT code", "energy_above_hull_meV_per_atom": 31, "magnetic_order_without_4f_moments": "none"}, "notes_on_the_results": {"notes": ["Every transition is moved up by 0.68 eV, which makes the least direct gap 4.67 eV, as in HSE06. That is also its band gap.", "The transition across r²SCAN+rVV10's least direct gap, at Γ, is weak: its Kane energy 2|p|²/m is 0.70 eV, as a mean over polarisations (1.0 across c and 0.00 along c). That is summed over the 2 transitions within about 0.03 eV of the lowest. The first transition at that point whose mean Kane energy is 1 eV or more lies 0.30 eV higher.", "Some polarisation reaches 1 per μm at 4.70 eV, and at 4.94 eV all of them do, a spread of 0.24 eV. By axis, it is first reached at 4.70 eV across c and 4.94 eV along c.", "Up to 12 eV, the mean ε₂, smoothed by 0.1 eV, has peaks of 2.3 at 5.5 eV, 3.2 at 6.5 eV, 3.3 at 7.0 eV and 6.0 at 8.3 eV."]}, "run_times": {"this_property": ["Our DFT code, HSE06 single point with band energies (18 atoms, 12 k-points, bands at 3 k-points): 69 s on 16 vCPUs (AMD EPYC).", "Our DFT code, r²SCAN+rVV10 single point with independent-particle optics (18 atoms, 32 k-points, 202 bands, k·p interpolation between the k-points): 3.3 min on 4 vCPUs (Intel Xeon).", "Our DFT code, r²SCAN+rVV10 single point with independent-particle optics (18 atoms, 32 k-points, 1 k-point for the optics, 61 empty bands): 79 s on 4 vCPUs (Intel Xeon).", "Together these used 37 vCPU-minutes."]}}